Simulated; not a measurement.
{"formula": "SrIrGe3", "space_group": "I4mm", "property": "surface energy and work function", "of": {"face": "(0 0 1)", "terminations": ["half a plane of Ge, with 2 Ge at 1.60 Å beneath it as cut", "half a plane of Ge, with Sr at 0.89 Å beneath it as cut"]}, "method": {"name": "r²SCAN on a slab", "program": "dft", "known_error": "In our r²SCAN tests, work functions were 0.2 eV too low on average and up to 0.7 (37 faces of 16 crystals), and five elements' mean surface energies within 21% of measurement; compounds' are untested."}, "notes": ["The surface stress is rough: in our test on one face of a metal, it went from 0.8 to 1.9 N/m with the mesh and the thickness.", "The cut leaves half of one plane on each side, and a face that ends in a whole plane can have very different values.", "The cut breaks 29.9 Sr–Ge (3.29 to 3.35 Å), 10.0 Ge–Ge (2.75 Å), 5.0 Sr–Ir (3.53 Å) and 2.5 Ir–Ge (2.40 Å) bonds per nm², for the two new faces together.", "The slab's two sides differ, so its energy and stress are their means, and any pair of numbers is in the order of the terminations.", "The slab is bare and stoichiometric. A learned potential (PET-OMat) chose its cut and starting positions, from which r²SCAN relaxed it, with its middle held. A reconstruction may have been missed, and no other thickness was tried.", "The values leave out spin–orbit coupling."], "structure": {"cell": {"a": 4.48, "c": 10.097}, "sites": [["Sr", "2a", 0, 0, 0], ["Ir", "2a", 0, 0, 0.3499], ["Ge", "2a", 0, 0, 0.5879], ["Ge", "4b", 0, 0.5, 0.2462]], "relaxed_in": "r²SCAN", "starting_structure": "a calculated one from the Materials Project", "slab": {"atoms": 30, "thickness_A": 15.1, "surface_cell": {"a": 6.34, "b": 6.34, "gamma": 90.0}}}, "values": {"mean_surface_energy_J_per_m2": 1.24, "work_function_eV": [4.74, 3.52], "mean_tensile_surface_stress_averaged_over_directions_N_per_m": -0.1, "outer_atoms_move_out_from_slab_middle_A": [{"Ge": 0.05}, {"Ge": 0.02}]}, "ground_state": {"method": "r²SCAN", "program": "dft", "energy_above_hull_meV_per_atom": 0, "magnetic_order": "none"}, "notes_on_the_results": {"notes": ["Another cut of this face gives 1.36 J/m², as the mean of its two sides.", "Another cut of this face gives 1.3 J/m², as the mean of its two sides."]}, "run_times": {"this_property": ["The learned potential PET-OMat, first guess at the structure, which DFT may not use (5 atoms): 13 s on 4 vCPUs (AMD EPYC).", "The learned potential PET-OMat, screening and relaxations of candidate slabs, 3 runs (at most 112 atoms): from 27 s (1 face) to 2.3 min (12 faces) on 16 vCPUs (AMD EPYC), summing to 3.4 min.", "r²SCAN relaxation in a fixed cell, 6 runs (cell with vacuum): from 14 s (15 atoms, 81 k-points, 4 steps) to 3.4 min (40 atoms, 35 k-points, 7 steps) on 16 vCPUs (AMD EPYC), summing to 7.6 min.", "r²SCAN single point, 8 runs: from 28 s (10 atoms, 1,053 k-points) to 2.5 min (40 atoms, 70 k-points, cell with vacuum) on 16 vCPUs (AMD EPYC), summing to 9.3 min.", "r²SCAN single point, 3 runs: from 29 s (5 atoms, 13×13×13 k-mesh) to 88 s (5 atoms, 2,704 k-points) on 4 vCPUs (AMD EPYC), summing to 2.9 min.", "Together these used 5.6 vCPU-hours.", "These runs were for 6 cuts of its faces together."]}}